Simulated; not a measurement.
{"series": "Guests put into the same voids of amorphous Ru₅₀Zr₅₀, in which only the guest changes", "guest": "W", "host": "amorphous Ru₅₀Zr₅₀", "what": "One extra W atom, put in turn into each cell's roomiest void and the roomiest that lies 4.5 Å or more from that, and the lowest way that was found out of the place in which it comes to rest. That can be the site of a host atom, which it has pushed away. These are single hops, often uphill or with neighbours moving too, and not a path across the film.", "method": "Plane-wave PAW DFT in our DFT code, in neutral cells at the host's own lattice, with a Gaussian smearing of 0.1 eV and no vibrational terms. r²SCAN relaxed the atoms to about 0.025 eV/Å, and ran climbing-image elastic bands to 0.06, at the one k-point (¼, ¼, ¼) and without the program's default test that a top has only one unstable direction. Its energies are single points with a search for lower electronic states, on a shifted 2×2×2 mesh, with a smooth cutoff centred on 510 eV, and are extrapolated to no smearing. PBEsol and RPBE have the same structures, scaled to the host's volume in that functional, with no relaxation or search of their own, so a very low barrier can come out negative. They start from r²SCAN's state, or for a foreign guest from V to Ni afresh, with a moment on it.", "search": "The learned potential PET-MAD-S 1.6 let the guest fall, up to six times, to any lower state that it found within 2 Å or behind a barrier under 0.3 eV. It then pulled it in up to 16 directions until it rested in a well 2 Å or more away, and relaxed up to six of those paths. r²SCAN ran up to four of the lowest. From r²SCAN's start, another learned potential then made bands to up to 32 points around the guest, and r²SCAN ran up to three of the lowest. Where r²SCAN met a lower start, both searches proposed again from there, for up to six rounds in all. r²SCAN's lowest band from the last start that moves the guest 1.8 Å or more is given, with any that ends in a well preferred. In 1 of the voids a like guest's result pointed to a much lower path or site, so its path, or its whole structure with this guest in its place, was tried too, with more rounds from any lower start. ", "definitions": "The solution energy is the cell's with the guest, less the host's and that of an atom of the guest's element. Where the host relaxed to a lower state once the guest was taken out, that state is the reference (host_settled_by_eV). The barrier is the path's top over its start, and the top over the element is the sum of those two. Any settling of the glass along the path counts in its top and end. An element's reference is its crystal, relaxed in each functional: body-centred cubic W. A rate is (kT/h) exp(−barrier/kT), with that prefactor assumed, for a guest that is already at the start. It ignores the hop back, and so is no rate of diffusion. Neighbours lie within 0.45 Å of the sum of the two covalent radii. Charges and volumes are Bader's, and are null where the program warned of unstable basins at or beside the guest, and for Be, whose charges proved erratic. Moments are Hirshfeld's, and in a host that is otherwise no magnet a small one on the cell alone may be an artefact. atoms_near lists those within 3.6 Å of the guest, by their x, y and z from it in Å. band is at the one k-point, and gives each image's distance of the guest from its start in Å, and its energy in eV. Of the other bands, an unfinished one was usually stopped as too high, so its top is no saddle, and one to no well ends under 0.05 eV below its top. band's_warnings are the program's own codes. estimated_change_at_a_relaxed_volume_eV comes from the pressures and the bulk modulus, and isn't included in any value.", "lab_check": "This missed its check. In 16 scored cases in glasses of metals alone, the main method's mean barrier was on average 48% from the measured activation energy of diffusion (Hahn et al., 1987; Dörner and Mehrer, 1991; Sharma et al., 1994; Faupel et al., 2003; Rigoni et al., 2024), and too low in all, where our mark was 20%. So these single hops' barriers and rates shouldn't be taken for those of long-range diffusion. Changes between guests in one glass were off by a mean of 0.18 eV, or 65% of their measured size, and 8 of the 8 over 0.3 eV had the right sign. Ag's mean barrier in CuZr was 32% over a doubtful measurement that we had set aside beforehand. No solution energy was checked.", "known_errors": "Sites differ, so in nitrides and carbides a case's mean solution energy has a standard error of about 0.24 eV (34% of its typical size), and its mean barrier one of 0.23 eV (18%). In other hosts those are 0.16 eV (26%) and 0.18 eV (16%). A missed path leaves a barrier too high, and a missed site leaves a solution energy too high and usually its barrier too low. A settling of the glass that no run exposed counts as binding, and leaves a solution energy too low. The later rounds of the search lowered the first round's top by over 0.1 eV in 161 of 791 voids. In 5% of hops the motion across the top is chiefly the host's, so the barrier of the guest's own step may differ. In 15 cases, a search twice as hard from another seed moved 90 solution energies by a mean of 0.24 eV (31% of their mean size): 22 down and 14 up by over 0.1 eV, and at worst by 2.0. It moved 88 barriers by a mean of 0.29 eV (22% of their mean size): 22 down and 24 up by over 0.1 eV, and at worst by 2.5. It moved those 15 cases' mean barriers by a mean of 0.16 eV (12% of their mean size). Going from the one k-point to the mesh moved 1309 barriers of voids and vacancies by a mean of 0.05 eV (5% of their mean size), and a 3×3×3 mesh then moved 16 voids' barriers by a mean of 0.02 eV (1% of their mean size). VASP's r²SCAN, on the same structures, differed from 23 barriers by a mean of 0.005 eV (0.5% of their mean size). The test of a top's order left 13 voids' barriers unchanged, 12 of them in metallic glasses. Three more, in trial cells of nitrides, gave no comparison, as the repeat found a lower start. No larger cell was tried.", "the_host": {"cells": "3 periodic cells with no surface, chosen from four or five for a low energy and no strong Bragg peak, though so small a cell can be partly ordered or demixed. Learned potentials quenched them from the melt (NEP89, under 1 GPa, at about 7 and 30 K/ps; PET-MAD-S 1.6 at about 50 K/ps). The learned PET-MAD-S 1.6 annealed each briefly and kept whichever of 570 or more local disturbances, swaps of unlike atoms among them, lowered it, and r²SCAN relaxed it to about zero stress. Such a glass can still settle further, and a deposited film can be more porous, less pure or crystalline.", "atoms_in_a_cell": {"Ru": 50, "Zr": 50}, "in_r²SCAN_without_spin": {"density_g_cm3": 8.82, "one_cell's_rough_bulk_modulus_GPa": 170, "states_at_the_Fermi_level_per_eV_and_atom": 0.71}}, "over_the_voids": {"solution_energy_eV": {"count": 6, "mean": {"r²SCAN": 1.13, "PBEsol": 0.97, "RPBE": 1.0}, "r²SCAN's_range": [0.31, 1.83], "r²SCAN's_standard_error": 0.25, "methods'_agreement_beyond_0.05_eV": {"on_each_member's_sign": {"agree": 6, "disagree": 0}, "on_each_pair's_order": {"agree": 13, "disagree": 0, "too_close_to_tell": 2}}}, "barrier_eV": {"count": 6, "mean": {"r²SCAN": 1.01, "PBEsol": 1.18, "RPBE": 1.0}, "r²SCAN's_range": [0.61, 1.7], "r²SCAN's_standard_error": 0.2, "methods'_agreement_beyond_0.05_eV": {"on_each_member's_sign": {"agree": 6, "disagree": 0}, "on_each_pair's_order": {"agree": 14, "disagree": 0, "too_close_to_tell": 1}}}, "top_over_the_element_eV": {"count": 6, "mean": {"r²SCAN": 2.14, "PBEsol": 2.14, "RPBE": 2.0}, "r²SCAN's_range": [1.34, 2.69], "r²SCAN's_standard_error": 0.19, "methods'_agreement_beyond_0.05_eV": {"on_each_member's_sign": {"agree": 6, "disagree": 0}, "on_each_pair's_order": {"agree": 12, "disagree": 1, "too_close_to_tell": 2}}}}, "voids": [{"cell": 1, "took_the_site_of_a_host_atom": "Ru", "solution_energy_eV": {"r²SCAN": 1.1, "PBEsol": 0.77, "RPBE": 0.92}, "barrier_eV": {"r²SCAN": 1.59, "PBEsol": 1.83, "RPBE": 1.55}, "top_over_the_element_eV": {"r²SCAN": 2.69, "PBEsol": 2.6, "RPBE": 2.48}, "end_over_start_eV": {"r²SCAN": 1.27, "PBEsol": 1.32, "RPBE": 1.22}, "log10_of_the_hop's_rate_per_s": {"100 °C": {"r²SCAN": -8.5, "PBEsol": -11.8, "RPBE": -8.1, "spread": 3.7}, "400 °C": {"r²SCAN": 1.3, "PBEsol": -0.5, "RPBE": 1.5, "spread": 2.0}}, "in_r²SCAN": {"start's_distance_from_the_void_Å": 1.5, "at_the_start": {"neighbours": {"Ru": {"count": 6, "shortest_Å": 2.51, "mean_Å": 2.93}, "Zr": {"count": 7, "shortest_Å": 2.85, "mean_Å": 3.07}}, "charge_e": -0.34, "volume_Å³": 20.9, "moment_μB": 0.0, "atoms_near": "Ru -0.35 -2.24 1.10; Ru -2.26 0.96 -0.84; Zr 0.82 -2.19 -1.63; Zr 2.77 0.85 0.11; Ru 1.60 -0.71 2.36; Zr 0.78 2.31 -1.67; Zr -2.17 -1.93 -0.75; Ru -0.75 2.93 0.41; Zr 0.56 1.73 2.49; Zr -2.67 0.17 1.62; Ru 2.46 -1.95 0.33; Ru 1.19 -0.13 -3.07; Zr -1.40 0.35 -3.27"}, "host_atoms_displaced_over_1_Å_at_the_start": {"Ru": 1}, "rise_in_the_cell's_pressure_on_insertion_GPa": 1.23, "estimated_change_at_a_relaxed_volume_eV": {"solution_energy": -0.05, "barrier": -0.08}, "at_the_top": {"neighbours": {"Ru": {"count": 5, "shortest_Å": 2.38, "mean_Å": 2.78}, "Zr": {"count": 5, "shortest_Å": 2.81, "mean_Å": 3.0}}, "charge_e": -0.29, "volume_Å³": 21.7, "moment_μB": 0.0, "atoms_near": "Ru 0.77 -0.55 2.18; Ru -1.60 -1.74 0.72; Ru 1.12 -2.24 0.17; Zr -1.01 2.10 -1.57; Zr 2.04 1.79 1.02; Zr -0.74 -2.04 -1.93; Zr -1.16 1.91 2.00; Ru 3.01 -0.52 0.54; Zr 2.28 -1.02 -2.27; Ru -0.37 0.00 -3.40"}, "moving_most_across_the_top": "the guest", "at_the_end": {"neighbours": {"Ru": {"count": 8, "shortest_Å": 2.63, "mean_Å": 2.94}, "Zr": {"count": 5, "shortest_Å": 2.74, "mean_Å": 2.94}}, "charge_e": -0.21, "volume_Å³": 19.9, "moment_μB": 0.0}, "jump_Å": 2.4, "neighbours_left_behind": 5, "other_atoms_that_moved_over_1_Å": ["Zr 1.9", "Ru 1.7"], "band": [[0.0, 0.0], [0.1, 0.08], [0.4, 0.16], [0.4, 0.41], [0.5, 0.42], [0.5, 0.51], [0.8, 0.91], [1.2, 1.46], [1.6, 1.65], [2.3, 1.33], [2.4, 1.25]], "band's_warnings": ["neb_end_point"], "other_bands'_tops_eV": ["1.65", "2.31 (unfinished)", "2.32 (unfinished)", "2.46 (unfinished)", "2.51 (unfinished)"], "moved_with_spin": false, "rise_in_the_cell's_pressure_from_start_to_top_GPa": 0.76}}, {"cell": 1, "solution_energy_eV": {"r²SCAN": 1.52, "PBEsol": 1.32, "RPBE": 1.31}, "barrier_eV": {"r²SCAN": 0.68, "PBEsol": 0.9, "RPBE": 0.73}, "top_over_the_element_eV": {"r²SCAN": 2.2, "PBEsol": 2.22, "RPBE": 2.04}, "end_over_start_eV": {"r²SCAN": -0.05, "PBEsol": 0.21, "RPBE": 0.11}, "log10_of_the_hop's_rate_per_s": {"100 °C": {"r²SCAN": 3.7, "PBEsol": 0.8, "RPBE": 3.1, "spread": 2.9}, "400 °C": {"r²SCAN": 8.0, "PBEsol": 6.4, "RPBE": 7.7, "spread": 1.6}}, "in_r²SCAN": {"start's_distance_from_the_void_Å": 0.9, "at_the_start": {"neighbours": {"Ru": {"count": 2, "shortest_Å": 2.51, "mean_Å": 2.51}, "Zr": {"count": 8, "shortest_Å": 2.58, "mean_Å": 2.97}}, "charge_e": -0.98, "volume_Å³": 23.2, "moment_μB": 0.0, "atoms_near": "Ru -0.12 1.62 1.91; Ru 0.03 -2.20 -1.24; Zr -1.52 -1.63 1.30; Zr 2.37 1.15 0.01; Zr -2.14 -0.07 -1.99; Zr -0.36 2.84 -0.80; Zr 1.30 -0.49 2.72; Zr 0.91 -0.15 -2.97; Zr 2.37 -2.15 0.25; Zr -2.65 1.56 1.14"}, "host_atoms_displaced_over_1_Å_at_the_start": {}, "rise_in_the_cell's_pressure_on_insertion_GPa": 1.74, "estimated_change_at_a_relaxed_volume_eV": {"solution_energy": -0.1, "barrier": -0.04}, "at_the_top": {"neighbours": {"Ru": {"count": 3, "shortest_Å": 2.38, "mean_Å": 2.62}, "Zr": {"count": 7, "shortest_Å": 2.63, "mean_Å": 3.01}}, "charge_e": -0.65, "volume_Å³": 22.1, "moment_μB": 0.0, "atoms_near": "Ru -1.16 -1.43 -1.51; Ru -0.59 1.89 1.59; Zr 1.93 1.79 0.15; Zr -2.13 -0.83 1.47; Ru 1.53 -1.78 -1.76; Zr 2.39 -1.50 0.85; Zr 0.35 0.70 -2.86; Zr 0.79 0.10 2.93; Zr -2.67 0.76 -1.52"}, "moving_most_across_the_top": "the guest", "at_the_end": {"neighbours": {"Ru": {"count": 4, "shortest_Å": 2.41, "mean_Å": 2.65}, "Zr": {"count": 6, "shortest_Å": 2.6, "mean_Å": 2.94}}, "charge_e": -0.55, "volume_Å³": 20.4, "moment_μB": 0.0}, "jump_Å": 2.62, "neighbours_left_behind": 5, "other_atoms_that_moved_over_1_Å": ["Zr 1.2"], "band": [[0.0, 0.0], [0.1, 0.06], [0.3, 0.3], [0.6, 0.53], [0.9, 0.67], [1.3, 0.62], [1.7, 0.35], [2.0, 0.02], [2.2, -0.01], [2.5, -0.01], [2.6, -0.04]], "other_bands'_tops_eV": ["1.03", "0.91 (unfinished)", "1.23 (unfinished)", "1.50 (unfinished)"], "moved_with_spin": false, "rise_in_the_cell's_pressure_from_start_to_top_GPa": 0.32}}, {"cell": 2, "solution_energy_eV": {"r²SCAN": 0.31, "PBEsol": 0.26, "RPBE": 0.24}, "barrier_eV": {"r²SCAN": 1.7, "PBEsol": 1.97, "RPBE": 1.63}, "top_over_the_element_eV": {"r²SCAN": 2.01, "PBEsol": 2.23, "RPBE": 1.87}, "end_over_start_eV": {"r²SCAN": 1.11, "PBEsol": 1.24, "RPBE": 1.1}, "log10_of_the_hop's_rate_per_s": {"100 °C": {"r²SCAN": -10.1, "PBEsol": -13.7, "RPBE": -9.1, "spread": 4.6}, "400 °C": {"r²SCAN": 0.4, "PBEsol": -1.6, "RPBE": 1.0, "spread": 2.6}}, "in_r²SCAN": {"start's_distance_from_the_void_Å": 1.3, "at_the_start": {"neighbours": {"Ru": {"count": 4, "shortest_Å": 2.4, "mean_Å": 2.63}, "Zr": {"count": 9, "shortest_Å": 2.88, "mean_Å": 3.2}}, "charge_e": -0.3, "volume_Å³": 20.8, "moment_μB": 0.0, "atoms_near": "Ru -0.76 2.27 0.15; Ru -1.95 -1.48 -0.74; Ru 0.66 -1.22 2.28; Zr 1.06 -2.64 -0.44; Ru -0.53 -0.74 -2.74; Zr -1.93 0.18 2.34; Zr 2.20 0.09 -2.22; Zr 1.85 2.53 -0.28; Zr 0.78 1.71 2.57; Zr 3.01 -0.50 1.10; Zr -3.13 0.91 -0.65; Zr -0.27 1.92 -2.84; Zr -1.30 -2.89 1.41"}, "host_atoms_displaced_over_1_Å_at_the_start": {"Ru": 1}, "rise_in_the_cell's_pressure_on_insertion_GPa": 1.88, "estimated_change_at_a_relaxed_volume_eV": {"solution_energy": -0.12, "barrier": -0.12}, "at_the_top": {"neighbours": {"Ru": {"count": 4, "shortest_Å": 2.38, "mean_Å": 2.44}, "Zr": {"count": 6, "shortest_Å": 3.01, "mean_Å": 3.09}}, "charge_e": 0.06, "volume_Å³": 18.5, "moment_μB": 0.0, "atoms_near": "Ru -0.24 0.69 -2.27; Ru -1.38 -1.05 1.66; Ru 1.86 -1.34 -0.83; Ru 0.24 1.78 1.79; Zr 2.87 0.89 0.01; Zr 0.33 2.88 -0.80; Zr 1.42 -1.65 2.15; Zr -2.46 1.52 1.13; Zr -2.77 -0.92 -1.15; Zr -0.62 -3.12 0.11"}, "moving_most_across_the_top": "Ru, 6.1 Å from the guest", "at_the_end": {"neighbours": {"Ru": {"count": 5, "shortest_Å": 2.4, "mean_Å": 2.67}, "Zr": {"count": 8, "shortest_Å": 2.9, "mean_Å": 3.2}}, "charge_e": 0.07, "volume_Å³": 18.7, "moment_μB": 0.0}, "jump_Å": 2.74, "neighbours_left_behind": 6, "other_atoms_that_moved_over_1_Å": ["Ru 2.5", "Ru 2.4", "Ru 2.2", "Zr 1.4", "Ru 1.2", "Zr 1.2", "Ru 1.2", "Ru 1.1", "Zr 1.0"], "band": [[0.0, 0.0], [0.2, 0.47], [1.2, 1.27], [1.7, 1.4], [2.3, 1.65], [2.5, 1.37], [2.7, 1.03]], "other_bands'_tops_eV": ["1.89", "1.60 (to no well)", "2.10 (unfinished)", "2.48 (unfinished)", "2.59 (unfinished)", "3.06 (unfinished)"], "moved_with_spin": false, "rise_in_the_cell's_pressure_from_start_to_top_GPa": 0.81}}, {"cell": 2, "solution_energy_eV": {"r²SCAN": 1.56, "PBEsol": 1.43, "RPBE": 1.41}, "barrier_eV": {"r²SCAN": 0.62, "PBEsol": 0.7, "RPBE": 0.61}, "top_over_the_element_eV": {"r²SCAN": 2.18, "PBEsol": 2.13, "RPBE": 2.02}, "end_over_start_eV": {"r²SCAN": -0.58, "PBEsol": -0.57, "RPBE": -0.56}, "log10_of_the_hop's_rate_per_s": {"100 °C": {"r²SCAN": 4.5, "PBEsol": 3.4, "RPBE": 4.6, "spread": 1.2}, "400 °C": {"r²SCAN": 8.5, "PBEsol": 7.9, "RPBE": 8.6, "spread": 0.7}}, "in_r²SCAN": {"start's_distance_from_the_void_Å": 1.4, "at_the_start": {"neighbours": {"Ru": {"count": 4, "shortest_Å": 2.53, "mean_Å": 2.68}, "Zr": {"count": 8, "shortest_Å": 2.65, "mean_Å": 3.18}}, "charge_e": -0.48, "volume_Å³": 21.6, "moment_μB": 0.0, "atoms_near": "Ru -2.32 -0.78 -0.64; Ru 0.89 2.44 0.38; Zr -1.56 1.45 1.58; Zr 1.46 -2.24 -0.54; Ru 0.12 -1.39 2.38; Ru 1.77 0.80 2.01; Zr -0.12 -0.57 -3.08; Zr 0.45 2.24 -2.18; Zr -1.58 -2.69 0.87; Zr 3.03 0.97 -0.64; Zr -2.67 1.61 -1.67"}, "host_atoms_displaced_over_1_Å_at_the_start": {"Zr": 1}, "rise_in_the_cell's_pressure_on_insertion_GPa": 1.68, "estimated_change_at_a_relaxed_volume_eV": {"solution_energy": -0.09, "barrier": -0.08}, "at_the_top": {"neighbours": {"Ru": {"count": 4, "shortest_Å": 2.36, "mean_Å": 2.58}, "Zr": {"count": 7, "shortest_Å": 2.67, "mean_Å": 3.14}}, "charge_e": -0.2, "volume_Å³": 19.8, "moment_μB": 0.0, "atoms_near": "Ru 0.43 2.32 0.04; Ru 0.10 -1.93 1.43; Ru 2.06 0.48 1.48; Zr 0.71 -1.76 -1.88; Zr -2.41 1.23 0.11; Ru -2.12 -0.82 -1.89; Zr 2.65 0.84 -1.33; Zr 2.70 -1.84 0.50; Zr -1.90 -2.73 -0.21; Zr -2.03 -0.80 2.65; Zr 0.07 2.09 -2.75"}, "moving_most_across_the_top": "the guest", "at_the_end": {"neighbours": {"Ru": {"count": 5, "shortest_Å": 2.34, "mean_Å": 2.75}, "Zr": {"count": 7, "shortest_Å": 2.93, "mean_Å": 3.09}}, "charge_e": -0.17, "volume_Å³": 18.9, "moment_μB": 0.0}, "jump_Å": 2.3, "neighbours_left_behind": 5, "other_atoms_that_moved_over_1_Å": ["Ru 1.8", "Zr 1.7", "Zr 1.1"], "band": [[0.0, 0.0], [0.2, 0.08], [0.3, 0.18], [0.5, 0.38], [0.7, 0.6], [1.1], [1.7, 0.45], [2.1, 0.02], [2.3, 0.0], [2.3, -0.24], [2.3, -0.67]], "other_bands'_tops_eV": ["0.75", "0.78", "0.86", "0.92", "0.92"], "moved_with_spin": false, "rise_in_the_cell's_pressure_from_start_to_top_GPa": 0.62}}, {"cell": 3, "solution_energy_eV": {"r²SCAN": 0.47, "PBEsol": 0.29, "RPBE": 0.44}, "barrier_eV": {"r²SCAN": 0.86, "PBEsol": 0.97, "RPBE": 0.89}, "top_over_the_element_eV": {"r²SCAN": 1.34, "PBEsol": 1.26, "RPBE": 1.33}, "end_over_start_eV": {"r²SCAN": 0.62, "PBEsol": 0.4, "RPBE": 0.51}, "log10_of_the_hop's_rate_per_s": {"100 °C": {"r²SCAN": 1.2, "PBEsol": -0.2, "RPBE": 0.9, "spread": 1.4}, "400 °C": {"r²SCAN": 6.7, "PBEsol": 5.9, "RPBE": 6.5, "spread": 0.8}}, "in_r²SCAN": {"start's_distance_from_the_void_Å": 0.7, "at_the_start": {"neighbours": {"Ru": {"count": 6, "shortest_Å": 2.39, "mean_Å": 2.61}, "Zr": {"count": 6, "shortest_Å": 2.79, "mean_Å": 3.04}}, "charge_e": 0.2, "volume_Å³": 16.5, "moment_μB": 0.0, "atoms_near": "Ru 1.73 -1.61 0.38; Ru -2.29 -0.17 -0.95; Ru 0.96 2.23 -0.69; Ru 0.99 1.05 2.16; Ru -1.20 -2.40 0.58; Zr -0.41 -1.93 -1.98; Zr -1.12 2.46 1.01; Ru 1.82 -0.43 -2.26; Zr -0.99 1.60 -2.41; Zr 0.13 -1.55 2.64; Zr 3.09 0.86 -0.09; Zr -2.83 -0.44 1.51"}, "host_atoms_displaced_over_1_Å_at_the_start": {"Ru": 9, "Zr": 3}, "rise_in_the_cell's_pressure_on_insertion_GPa": 1.12, "estimated_change_at_a_relaxed_volume_eV": {"solution_energy": -0.04, "barrier": -0.01}, "at_the_top": {"neighbours": {"Ru": {"count": 7, "shortest_Å": 2.45, "mean_Å": 2.71}, "Zr": {"count": 6, "shortest_Å": 3.02, "mean_Å": 3.47}}, "charge_e": 0.41, "volume_Å³": 17.7, "moment_μB": 0.0}, "moving_most_across_the_top": "the guest", "at_the_end": {"neighbours": {"Ru": {"count": 8, "shortest_Å": 2.53, "mean_Å": 2.78}, "Zr": {"count": 5, "shortest_Å": 2.96, "mean_Å": 3.13}}, "charge_e": 0.33, "volume_Å³": 16.9, "moment_μB": 0.0}, "jump_Å": 2.1, "neighbours_left_behind": 4, "other_atoms_that_moved_over_1_Å": ["Zr 2.0", "Zr 1.7", "Ru 1.2", "Ru 1.2", "Zr 1.1"], "band": [[0.0, 0.0], [0.1, 0.42], [0.2, 0.53], [0.4, 0.45], [0.8, 0.65], [1.6], [2.2, 0.61], [2.4, 0.64], [2.5, 0.59], [2.1, 0.58], [2.1, 0.62]], "band's_warnings": ["neb_end_point"], "other_bands'_tops_eV": ["1.09", "1.40 (unfinished)", "1.74 (unfinished)", "1.80 (unfinished)", "1.82 (unfinished)"], "moved_with_spin": false, "rise_in_the_cell's_pressure_from_start_to_top_GPa": 0.08}}, {"cell": 3, "took_the_site_of_a_host_atom": "Ru", "doubts": ["Some of these results are doubtful; see the notes after them."], "solution_energy_eV": {"r²SCAN": 1.83, "PBEsol": 1.73, "RPBE": 1.66}, "barrier_eV": {"r²SCAN": 0.61, "PBEsol": 0.69, "RPBE": 0.62}, "top_over_the_element_eV": {"r²SCAN": 2.45, "PBEsol": 2.42, "RPBE": 2.28}, "end_over_start_eV": {"r²SCAN": 0.19, "PBEsol": 0.12, "RPBE": 0.17}, "log10_of_the_hop's_rate_per_s": {"100 °C": {"r²SCAN": 4.6, "PBEsol": 3.6, "RPBE": 4.5, "spread": 1.0}, "400 °C": {"r²SCAN": 8.6, "PBEsol": 8.0, "RPBE": 8.5, "spread": 0.6}}, "in_r²SCAN": {"start's_distance_from_the_void_Å": 2.0, "at_the_start": {"neighbours": {"Ru": {"count": 4, "shortest_Å": 2.45, "mean_Å": 2.65}, "Zr": {"count": 8, "shortest_Å": 2.85, "mean_Å": 3.16}}, "charge_e": -0.39, "volume_Å³": 21.5, "moment_μB": 0.0, "atoms_near": "Ru -0.75 1.75 1.55; Ru -1.55 1.54 -1.17; Ru 1.28 -1.94 0.92; Zr 1.62 -0.07 -2.34; Zr 0.95 2.70 -0.60; Zr -2.98 0.25 0.56; Zr -0.39 -1.07 2.84; Zr -1.14 -2.90 0.29; Zr -1.76 -1.13 -2.35; Ru 0.51 -2.48 -1.92; Zr 1.82 1.51 2.31"}, "host_atoms_displaced_over_1_Å_at_the_start": {"Ru": 2, "Zr": 1}, "rise_in_the_cell's_pressure_on_insertion_GPa": 1.57, "estimated_change_at_a_relaxed_volume_eV": {"solution_energy": -0.09, "barrier": -0.04}, "at_the_top": {"neighbours": {"Ru": {"count": 4, "shortest_Å": 2.34, "mean_Å": 2.6}, "Zr": {"count": 9, "shortest_Å": 2.96, "mean_Å": 3.23}}, "charge_e": -0.25, "volume_Å³": 20.8, "moment_μB": 0.0, "atoms_near": "Ru 0.26 -2.20 0.76; Ru -1.63 0.53 -1.70; Ru -1.43 1.76 1.10; Zr 0.96 0.18 -2.80; Zr -1.20 -0.82 2.60; Zr -0.13 2.81 -1.09; Zr 1.08 2.08 1.97; Ru -0.43 -2.22 -2.14; Zr 2.83 1.33 -0.65; Zr 2.34 -1.02 2.04; Zr 2.04 -2.48 -1.20; Zr -2.20 -2.67 0.09"}, "moving_most_across_the_top": "Ru, 7.8 Å from the guest", "at_the_end": {"neighbours": {"Ru": {"count": 5, "shortest_Å": 2.47, "mean_Å": 2.74}, "Zr": {"count": 6, "shortest_Å": 2.72, "mean_Å": 2.93}}, "charge_e": -0.38, "volume_Å³": 20.0, "moment_μB": 0.0}, "jump_Å": 1.9, "neighbours_left_behind": 4, "other_atoms_that_moved_over_1_Å": ["Ru 2.2", "Ru 1.2", "Zr 1.2"], "band": [[0.0, 0.0], [0.1, 0.06], [0.3, 0.07], [0.8, 0.6], [1.0], [1.0, 0.49], [1.3, 0.65], [1.8, 0.19], [1.9, 0.21], [1.9, 0.4], [1.9, 0.33]], "band's_warnings": ["neb_end_point"], "other_bands'_tops_eV": ["0.80", "1.43 (unfinished)", "1.59 (unfinished)", "2.11 (unfinished)", "2.50 (unfinished)"], "moved_with_spin": false, "rise_in_the_cell's_pressure_from_start_to_top_GPa": 0.34}, "notes_on_the_results": {"doubts": ["The motion across the top is chiefly that of other atoms, so the barrier of the hopping atom's own step may differ."]}}], "run_times": ["a search for paths on the learned potential PET-MAD-S 1.6 (101 atoms): 1,726 s on 16 vCPUs (AMD EPYC).", "r²SCAN relaxations and elastic bands in our DFT code, for a guest in a void, 13 runs (101 atoms): 1,704 to 9,749 s each on 16 vCPUs (AMD EPYC, AMD EPYC 9755, Intel Xeon, Intel Xeon 6975P-C).", "searches for saddles and their ends with a learned potential, and not DFT, 8 runs (101 atoms): 51 to 118 s each on one shared H100.", "searches for lower electronic states, and single points in r²SCAN, PBEsol and RPBE, in our DFT code, 2 runs (101 atoms): 8,547 to 19,300 s each on 16 vCPUs (AMD EPYC 9755, Intel Xeon).", "a search for paths on the learned potential PET-MAD-S 1.6, 3 runs (101 atoms): 1,074 to 1,271 s each on 4 vCPUs (Intel Xeon).", "searches for lower electronic states, and single points in r²SCAN, PBEsol and RPBE, in our DFT code, 5 runs (100 to 101 atoms): 48 to 140 s each on one H100.", "r²SCAN relaxations and elastic bands in our DFT code, for a guest in a void, 5 runs (101 atoms): 43 to 113 s each on one H100.", "r²SCAN relaxation of an element's crystal in our DFT code (1 atoms): 9 s on 8 vCPUs (AMD EPYC).", "PBEsol relaxation of an element's crystal in our DFT code (1 atoms): 7 s on 8 vCPUs (AMD EPYC).", "RPBE relaxation of an element's crystal in our DFT code (1 atoms): 8 s on 8 vCPUs (AMD EPYC).", "searches for lower electronic states, and single points in r²SCAN, PBEsol and RPBE, in our DFT code, 2 runs (100 atoms): 42 to 43 s each on one H200."]}